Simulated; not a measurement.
{"material": "rutile TiO₂ with 1 Sc for Ti and 1 interstitial H in 8 formula units, in the lowest arrangement found, stress-free", "wanted": "its energy against competing phases", "series": ["rutile TiO₂ with 1 M for Ti and 1 interstitial H in 8 formula units, in the lowest arrangement found, stress-free: M changes", "rutile TiO₂ with n times 1 Sc for Ti and 1 interstitial H, in the lowest arrangement found, stress-free: the share changes", "rutile TiO₂ with 1 Sc for Ti in 8 formula units, made neutral, in the lowest arrangement found, stress-free: what makes it neutral changes"], "method": "Plane-wave PAW DFT in VASP 6.6.1 (a patched build, r10), at 0 K and without spin, in a neutral periodic cell, Ti₇ScHO₁₆. It has a cutoff of 600 eV, mostly the GW potentials, a correction for Pulay stress, and 16 k-points, moved a quarter of a step off Γ. The learned potential PET-MAD relaxed all 5 distinct arrangements of the added and missing atoms. It then searched for distortions from 184 shaken starts, and PBEsol relaxed its lowest 5 minima and went on from the lowest. The arrangements had two searches, of which the second and longer favoured symmetric ones, and replaced the first only if PBEsol put it 3 meV per formula unit lower. Each functional relaxed the atoms and the lattice itself, and went on downhill wherever a vibration at Γ was unstable, alone or with a strain, whose stiffness was taken from the learned potential. So only distortions with this cell's period were tried. Each other phase has its own search and relaxations, in a cell and on a k-mesh of its own. HSE06's energies are for the r²SCAN+rVV10 structures, as PBEsol's on a fine k-mesh plus the hybrid's change from it on a coarse one.", "definitions": "A formula unit is that of the undoped host, TiO₂, with its share of any added or missing atoms. Energies have no zero-point or thermal part, and no surfaces. A cell's framework is the bonds of the cations on Ti's sites, up to 1.3 times each one's mean length. The cell counts as its phase while it keeps most of the ideal framework's bonds, gains few others, and keeps roughly its shape, so it may be tilted, distorted, or rebuilt around a dopant. Coordinations are Hoppe's effective ones.", "known_errors": ["Against measurements, where the first method is judged by marks that were set beforehand.", "The enthalpy from undoped rutile to anatase, brookite and α-PbO₂-type TiO₂, in r²SCAN+rVV10, PBEsol, the LDA and HSE06: 3 changes are off by 169%, 287%, 240% and 305% of their mean size (mark 50%); the sign is right in 0, 0, 0 and 0 of 3 (mark 100%). That misses.", "Every method here puts undoped anatase, brookite and α-PbO₂-type TiO₂ below rutile, though all three are measured to lie above it.", "In four cases, finer k-meshes moved these energies by up to 1.5 meV per formula unit (6% of that difference), and HSE06's by up to 4 meV (1% of that one).", "A doped cell is one arrangement, and not an average over them. So the arrangement, and the cell's shape, can decide the sign of a change, and of a trend with the share.", "The learned potential slightly favours polar forms. Of the first 135 cells that were searched again from another seed, two ended lower, by 1 and 4 meV per formula unit. "], "the anatase phase's energy over the rutile one's, in meV per formula unit": {"r²SCAN+rVV10": 23.3, "PBEsol": -31.8, "LDA": -5.1, "HSE06": -54.8, "methods_agree_on_the_sign": "no"}, "changes": {"from": "rutile TiO₂, stress-free", "the anatase phase's energy over the rutile one's, in meV per formula unit": {"r²SCAN+rVV10": 27.6, "PBEsol": 31.0, "LDA": 29.5, "HSE06": 36.5, "methods_agree_on_the_sign": "yes"}}, "each_phase_in_r²SCAN+rVV10": {"rutile": {"space_group": "P1", "a_b_c_A": [4.688, 4.567, 2.992], "volume_per_formula_unit_A3": 32.02, "mean_bond_A_and_coordination": {"Ti": [1.946, 5.6], "Sc": [2.082, 6.0], "H": [0.98, 1.0]}, "framework's_bonds": {"ideal": 48, "lost": 0, "new": 0}, "largest_shift_from_an_ideal_site_A": 0.22, "HSE06_gap_eV": 3.71}, "anatase": {"space_group": "Cm", "a_b_c_A": [3.806, 3.796, 9.665], "volume_per_formula_unit_A3": 34.91, "mean_bond_A_and_coordination": {"Ti": [1.942, 5.8], "Sc": [2.073, 5.9], "H": [0.975, 1.0]}, "framework's_bonds": {"ideal": 48, "lost": 0, "new": 0}, "largest_shift_from_an_ideal_site_A": 0.51, "HSE06_gap_eV": 3.73}}, "run_times": ["a search with the learned potential PET-MAD, 2 runs (25 atoms): 105 to 125 s each on 16 vCPUs (AMD EPYC).", "a search with the learned potential PET-MAD, 2 runs (25 atoms): 172 s each on 32 vCPUs (AMD EPYC).", "PBEsol relaxation in VASP, 13 runs (25 atoms): 146 to 527 s each on 16 vCPUs (AMD EPYC, Intel Xeon).", "PBEsol forces on displaced atoms in VASP, 16 runs (25 atoms): 658 to 1,293 s each on 16 vCPUs (AMD EPYC, Intel Xeon).", "r²SCAN+rVV10 relaxation in VASP, 2 runs (25 atoms): 1,076 to 1,237 s each on 16 vCPUs (AMD EPYC).", "PBEsol permittivity and Born charges by perturbation theory in VASP, 3 runs (25 atoms): 735 to 1,325 s each on 16 vCPUs (AMD EPYC).", "r²SCAN+rVV10 forces on displaced atoms in VASP, 12 runs (25 atoms): 614 to 1,262 s each on 16 vCPUs (AMD EPYC, Intel Xeon).", "r²SCAN+rVV10 relaxation under constant forces in VASP, 2 runs (25 atoms): 1,305 to 1,357 s each on 16 vCPUs (AMD EPYC).", "r²SCAN+rVV10 levels on a fine mesh in VASP (25 atoms): 687 s on 16 vCPUs (AMD EPYC).", "PBEsol relaxation under constant forces in VASP, 2 runs (25 atoms): 313 to 410 s each on 16 vCPUs (AMD EPYC, Intel Xeon).", "PBEsol levels on a fine mesh in VASP, 3 runs (25 atoms): 176 to 439 s each on 16 vCPUs (AMD EPYC).", "LDA relaxation in VASP, 2 runs (25 atoms): 232 to 292 s each on 16 vCPUs (AMD EPYC, Intel Xeon).", "LDA forces on displaced atoms in VASP, 6 runs (25 atoms): 88 to 1,080 s each on 16 vCPUs (AMD EPYC, Intel Xeon).", "LDA permittivity and Born charges by perturbation theory in VASP (25 atoms): 1,142 s on 16 vCPUs (AMD EPYC).", "LDA relaxation under constant forces in VASP, 2 runs (25 atoms): 226 to 244 s each on 16 vCPUs (AMD EPYC).", "LDA levels on a fine mesh in VASP (25 atoms): 207 s on 16 vCPUs (Intel Xeon).", "HSE06 single point in VASP, 2 runs (25 atoms): 620 to 776 s each on 32 vCPUs (AMD EPYC).", "dielectric-dependent hybrid single point in VASP (25 atoms): 477 s on 32 vCPUs (Intel Xeon)."]}